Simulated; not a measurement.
{"formula": "Sc3Fe2Si3", "space_group": "Cmcm", "property": "surface energy and work function", "of": {"face": "(0 0 1)", "terminations": ["Sc, with Fe at 0.39 Å beneath it as cut", "ScSi, with Sc at 1.78 Å beneath it as cut"]}, "method": {"name": "r²SCAN on a slab", "program": "dft", "known_error": "In our r²SCAN tests on four faces of Fe and Ni, work functions were 0.25 to 1.0 eV too low, and Fe's mean surface energy matched measurement; other magnets' are untested."}, "notes": ["The slab was started in the crystal's magnetic order, and no other was tried at the face.", "The surface stress is rough: in our test on one face of a metal, it went from 0.8 to 1.9 N/m with the mesh and the thickness.", "The moments are sizes, for each element's outermost atoms, however deep those lie. Each is within a sphere whose radius is about 0.4 of its atom's shortest bond, so a change in that bond at the face changes the value by that alone.", "The cut breaks 20.3 Sc–Sc (3.32 to 3.57 Å), 15.2 Sc–Si (2.74 to 2.80 Å), 10.2 Sc–Fe (3.05 Å) and 5.1 Fe–Si (2.45 Å) bonds per nm², for the two new faces together.", "The slab's two sides differ, so its energy and stress are their means, and any pair of numbers is in the order of the terminations.", "The slab is bare and stoichiometric. A learned potential (PET-OMat) chose its cut and starting positions, from which r²SCAN relaxed it, with its middle held. A reconstruction may have been missed, and no other thickness was tried.", "The remaining notes are on the crystal's structure and ground state.", "r²SCAN puts the magnetic metals Cr, Fe and Co too low in energy beside many of their compounds, so one that has been made can seem unstable, most of all where that element is among its competing phases.", "r²SCAN can give a metal moments that are too large, or that the real one lacks, and can choose the wrong order."], "structure": {"cell": {"a": 3.964, "b": 9.935, "c": 13.013}, "sites": [["Sc", "4c", 0, 0.1347, 0.25], ["Sc", "8f", 0, 0.417, 0.1129], ["Fe", "8f", 0, 0.2849, 0.583], ["Si", "4c", 0, 0.8297, 0.25], ["Si", "8f", 0, 0.1137, 0.0403]], "relaxed_in": "r²SCAN", "starting_structure": "a calculated one from the Materials Project", "slab": {"atoms": 16, "thickness_A": 13.0, "surface_cell": {"a": 3.96, "b": 5.35, "gamma": 68.2}}}, "values": {"mean_surface_energy_J_per_m2": 1.66, "work_function_eV": [3.32, 3.55], "mean_tensile_surface_stress_averaged_over_directions_N_per_m": 0.8, "outer_atoms_move_out_from_slab_middle_A": [{"Sc": -0.09}, {"Sc": -0.01, "Si": -0.06}], "moment_within_spheres_of_topmost_atoms_μB": [{"Fe": 1.77}, {"Fe": 1.98}], "their_moment_within_spheres_in_the_crystal_μB": [{"Fe": 1.81}, {"Fe": 1.81}]}, "ground_state": {"method": "r²SCAN", "program": "dft", "energy_above_hull_meV_per_atom": 4, "magnetic_order": "antiferromagnetic"}, "run_times": {"this_property": ["The learned potential PET-OMat, first guess at the structure, which DFT may not use (16 atoms): 11 s on 4 vCPUs (Intel Xeon).", "The learned potential PET-OMat, screening and relaxations of candidate slabs, 4 runs: from 35 s (at most 96 atoms, 1 face) to 2.6 min (at most 96 atoms, 13 faces) on 16 vCPUs, summing to 5.7 min.", "r²SCAN relaxation in a fixed cell, 3 runs (spin-polarised, cell with vacuum): from 72 s (16 atoms, 100 k-points, 5 steps) to 8.2 min (96 atoms, 12 k-points, 7 steps) on 16 vCPUs (Intel Xeon), summing to 12 min.", "r²SCAN single point, 6 runs (spin-polarised): from 47 s (16 atoms, 980 k-points) to 14 min (96 atoms, 30 k-points, cell with vacuum) on 16 vCPUs, summing to 24 min.", "Together these used 11 vCPU-hours.", "These runs were for 3 cuts of its faces together."]}}